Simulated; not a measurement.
{"formula": "CaTi8S16", "space_group": "P-3m1", "property": "electric field gradients and quadrupole couplings", "method": {"name": "r²SCAN+rVV10", "program": "dft", "known_error": "In our tests on 74 crystals, 83 quadrupole couplings of various elements lay typically 10% from the measured ones, and within 25% four times in five, though small ones can be far off."}, "notes": ["The gradients are for atoms at rest. Vzz is the tensor's principal value of largest size. A coupling is the size of eQVzz/h, for the isotope's tabulated quadrupole moment Q (Stone, IAEA, INDC(NDS)-0833, 2021). A site's number counts its element's sites in the structure's order."], "caution": "Some of these results are doubtful; see the notes after them.", "values": {"sites": {"Ca": {"Vzz_1e21_V_per_m2": -2.79, "asymmetry": 0.0, "isotope": "43Ca", "quadrupole_coupling_size_MHz": 2.75, "highest_NQR_line_MHz": 0.589}, "Ti1": {"Vzz_1e21_V_per_m2": -2.02, "asymmetry": 0.0, "Vzz_axis": "along c", "isotope": "49Ti", "quadrupole_coupling_size_MHz": 12.1, "highest_NQR_line_MHz": 2.59}, "Ti2": {"Vzz_1e21_V_per_m2": -2.17, "asymmetry": 0.18, "Vzz_axis": "at 60° to its shortest bond (to S)", "isotope": "49Ti", "quadrupole_coupling_size_MHz": 12.9, "highest_NQR_line_MHz": 2.76}, "S1": {"Vzz_1e21_V_per_m2": -1.78, "asymmetry": 0.0, "isotope": "33S", "quadrupole_coupling_size_MHz": 2.98, "highest_NQR_line_MHz": 1.49}, "S2": {"Vzz_1e21_V_per_m2": -0.57, "asymmetry": 0.0, "isotope": "33S", "quadrupole_coupling_size_MHz": 0.958, "highest_NQR_line_MHz": 0.479}, "S3": {"Vzz_1e21_V_per_m2": -1.51, "asymmetry": 0.8, "isotope": "33S", "quadrupole_coupling_size_MHz": 2.53, "highest_NQR_line_MHz": 1.39}, "S4": {"Vzz_1e21_V_per_m2": -0.5, "asymmetry": 0.43, "isotope": "33S", "quadrupole_coupling_size_MHz": 0.835, "highest_NQR_line_MHz": 0.43}}}, "structure": {"cell": {"a": 6.824, "c": 12.525}, "sites": [["Ca", "1a", 0, 0, 0], ["Ti", "2c", 0, 0, 0.2772], ["Ti", "6i", 0.4978, 0.5022, 0.2719], ["S", "2d", "1/3", "2/3", 0.1562], ["S", "2d", "1/3", "2/3", 0.619], ["S", "6i", 0.167, 0.833, 0.843], ["S", "6i", 0.1673, 0.8327, 0.3846]], "relaxed_in": "r²SCAN+rVV10", "starting_structure": "a calculated one from the Materials Project"}, "ground_state": {"method": "r²SCAN+rVV10", "program": "dft", "energy_above_hull_meV_per_atom": 0, "magnetic_order": "none"}, "notes_on_the_results": {"notes": ["At Ca, S1, S2, S3 and S4, a coarser mesh of k-points may change the gradient by up to a quarter, or by 0.04 × 10²¹ V/m² where it is small."]}, "run_times": {"this_property": ["r²SCAN+rVV10 single point with electric field gradients, 2 runs (25 atoms): 15 s (243 k-points) and 15 s (144 k-points) on 16 vCPUs (AMD EPYC)."]}}